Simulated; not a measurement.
{"formula": "CoNi", "space_group": "Pnma", "property": "relaxed structure and formation energy", "method": {"name": "r²SCAN", "program": "dft", "known_error": "On magnetic metals in our tests, it missed measured formation enthalpies by 0.08 eV per atom and volumes by 2% on average. Its competing phases and elements may have used one too. Put on one zero, their energies agreed within 0.13 meV per atom in nine of ten, but about one magnetic run in fifty ended in another state."}, "notes": ["A learned potential took the relaxation's first steps, and DFT finished it. No distortion of lower symmetry was looked for, except any that an order of spins or orbitals brings, so the crystal may be unstable against one.", "The hull is built from a list of measured and predicted phases of these elements, in the same method. Most of those were relaxed by a learned potential and then loosely by DFT, which in a few left the potential's cell as it was.", "In our tests the cohesive energies of 22 transition metals missed by 0.4 eV per atom on average, and a compound carries its elements' errors in proportion.", "The states at the Fermi level are averaged over about 0.1 eV.", "The formation energy is relative to ferromagnetic fcc Co (lower in r²SCAN than its usual form) and ferromagnetic fcc Ni.", "r²SCAN puts the magnetic metals Cr, Fe and Co too low in energy beside many of their compounds, so one that has been made can seem unstable, most of all where that element is among its competing phases. In our tests, the formation energies of CoSb, Co₂P, Zr₂Co, HfCo₂, FeGe, FeSi and Cr₃Si lay about 0.1 to 0.2 eV per atom above measured ones, but those of Pt's alloys with Cr or Fe (CrPt₃, FePt, FePt₃ and Fe₃Pt) lay about as far below.", "r²SCAN can give a metal moments that are too large, or that the real one lacks, and can choose the wrong order."], "structure": {"cell": {"a": 4.211, "b": 4.005, "c": 5.031}, "sites": [["Co", "4c", 0.0719, 0.25, 0.1241], ["Ni", "4c", 0.0726, 0.25, 0.625]], "relaxed_in": "r²SCAN", "before_relaxation": {"source": "a calculated one from the Alexandria database", "space_group": "Pnma", "cell": {"a": 4.303, "b": 4.046, "c": 5.003}, "sites": [["Co", "4c", 0.079, 0.25, 0.1253], ["Ni", "4c", 0.0806, 0.25, 0.6246]]}}, "values": {"formation_energy_eV_per_atom": -0.017, "energy_above_hull_meV_per_atom": 7, "cohesive_energy_eV_per_atom": 4.71, "band_gap_eV": 0.0, "states_at_fermi_level_per_eV_per_atom": 0.66, "unenhanced_sommerfeld_coefficient_mJ_per_K2_per_mol_of_atoms": 1.56, "density_g_per_cm3": 9.21, "volume_Å3_per_atom": 10.61, "magnetic_order": "ferromagnetic", "kind_of_order_is_decided_in_this_method": true, "net_moment_μB_per_formula_unit": 2.6, "dimensions_of_bonding": 3, "is_polar": false, "nearest_neighbours_Å": {"Co–Co": 2.44, "Ni–Ni": 2.44}, "neighbours": {"Co": "4 Co (2 at 2.44 and 2 at 2.46 Å) and 8 Ni at 2.44 to 2.52 Å [anticuboctahedron]", "Ni": "4 Ni (2 at 2.44 and 2 at 2.45 Å) and 8 Co at 2.44 to 2.52 Å [anticuboctahedron]"}, "lowest_mixture_of_other_formulas": [{"formula": "Co3Ni", "space_group": "P6_3/mmc", "share_of_atoms": 0.609, "formation_energy_eV_per_atom": -0.021, "structure_is_from": "the Materials Project"}, {"formula": "CoNi8", "space_group": "I4/mmm", "share_of_atoms": 0.391, "formation_energy_eV_per_atom": -0.007, "structure_is_from": "Alexandria"}], "energy_above_that_mixture_meV_per_atom": -1}, "measured": ["Measured on NiCo (Fm-3m): saturation moment per atom 1.2 μB (extrapolated to 0 K and infinite field, magnetic induction).", "Measured on Co0.5Ni0.5 (alloy, fcc, Fm-3m): saturation moment per atom 1.173 μB (298 K).", "Measured on CoNi (alloy, Fm-3m): saturation moment per atom 1.235 μB (magnetic induction)."], "notes_on_the_results": {"notes": ["The crystal lies 7 meV per atom above another structure of this formula, one from our own calculations in space group Pmma. That structure has a formation energy of −0.024 eV per atom and 10.6 Å³ per atom, and is listed with 4 atoms in its primitive cell. On its own mesh of k-points, that structure's gap is zero in r²SCAN."]}, "run_times": {"relaxation_and_ground_state": ["The learned potential PET-OMat, first guess at the structure, which DFT may not use (8 atoms): 7 s on 4 vCPUs (Intel Xeon).", "r²SCAN single point, 8 runs (8 atoms): from 12 s (120 k-points, spin-polarised) to 46 s (504 k-points, spin-polarised, light settings) on 4 vCPUs (AMD EPYC), summing to 4.0 min.", "r²SCAN single point, 10 runs (spin-polarised): from 12 s (8 atoms, 504 k-points, light settings) to 29 s (16 atoms, 480 k-points) on 16 vCPUs (AMD EPYC), summing to 2.9 min.", "r²SCAN relaxation, 3 runs (spin-polarised): from 14 s (8 atoms, 480 k-points, 6 steps) to 73 s (8 atoms, 480 k-points, 10 steps) on 16 vCPUs (AMD EPYC), summing to 2.0 min.", "r²SCAN single point (8 atoms, 504 k-points, spin-polarised, light settings): 55 s on 4 vCPUs (AMD EPYC).", "r²SCAN single point, 3 runs (16 atoms, spin-polarised, light settings): from 28 s (252 k-points) to 2.4 min (240 k-points) on 16 vCPUs (AMD EPYC), summing to 4.7 min.", "r²SCAN single point with band energies (8 atoms, 1,008 k-points, bands at 420 k-points, spin-polarised): 23 s on 16 vCPUs (AMD EPYC).", "Together these used 3.0 vCPU-hours."]}}